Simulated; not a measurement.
{"formula": "Rb2BeSnTe4", "space_group": "Fddd", "property": "electric field gradients and quadrupole couplings", "method": {"name": "r²SCAN+rVV10", "program": "dft", "known_error": "In our tests on 74 crystals, 83 quadrupole couplings of various elements lay typically 10% from the measured ones, and within 25% four times in five, though small ones can be far off."}, "notes": ["The gradients are for atoms at rest. Vzz is the tensor's principal value of largest size. A coupling is the size of eQVzz/h, for the isotope's tabulated quadrupole moment Q (Stone, IAEA, INDC(NDS)-0833, 2021).", "Spin–orbit coupling is left out, which can move the gradients at and beside Sn and Te. In our tests it moved some heavy elements' by next to nothing, and Bi's in Bi₂Se₃ by over half.", "The remaining notes are on the crystal's structure and ground state.", "The gap in r²SCAN+rVV10 is typically 20 to 30% too narrow, by our tests.", "With spin–orbit coupling a gap in r²SCAN+rVV10 is usually too narrow, so it needn't be nearer the real one than the gap without."], "structure": {"origin_choice": 2, "cell": {"a": 6.578, "b": 14.525, "c": 25.321}, "sites": [["Rb", "16g", 0.125, 0.125, 0.4409], ["Be", "8a", 0.125, 0.125, 0.125], ["Sn", "8b", 0.125, 0.125, 0.625], ["Te", "32h", 0.1036, 0.2783, 0.3156]], "relaxed_in": "r²SCAN+rVV10", "starting_structure": "a calculated one from the Alexandria database"}, "values": {"sites": {"Rb": {"Vzz_1e21_V_per_m2": 2.59, "asymmetry": 0.62, "Vzz_axis": "at 82° to its shortest bond (to Te)", "isotope": "87Rb", "quadrupole_coupling_size_MHz": 8.37, "highest_NQR_line_MHz": 4.45}, "Be": {"Vzz_1e21_V_per_m2": -0.076, "asymmetry": 0.74, "isotope": "9Be", "quadrupole_coupling_size_MHz": 0.097, "highest_NQR_line_MHz": 0.053}, "Sn": {"Vzz_1e21_V_per_m2": -0.68, "asymmetry": 0.63}, "Te": {"Vzz_1e21_V_per_m2": 41.9, "asymmetry": 0.64}}}, "ground_state": {"method": "r²SCAN+rVV10", "program": "dft", "energy_above_hull_meV_per_atom": 69, "magnetic_order": "none"}, "run_times": {"this_property": ["r²SCAN+rVV10 single point with electric field gradients (16 atoms, 81 k-points): 12 s on 16 vCPUs (Intel Xeon)."]}}